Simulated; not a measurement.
{"what": "The passage of one W atom through graphene with a divacancy whose 4 rim atoms are replaced by O.", "series": ["Metals through graphene with a divacancy whose 4 rim atoms are replaced by O (the metal changes)", "W through openings in graphene (the opening changes)"], "method": "Plane-wave PAW DFT in our DFT code, with a smooth cutoff about 540 eV, Gaussian smearing of 0.05 eV, a dipole correction and a search for lower electronic states at each minimum and top. Structures, and every value that names no other method, are from r²SCAN+rVV10 on a shifted 2×2 k-mesh, at its own lattice constant. The values of HSE06+rVV10, rev-vdW-DF2, RPBE are single points at those structures, and not their own minima or saddles. HSE06's rVV10 has our DFT code's own fitted damping. RPBE has no dispersion. Each value under energies includes the change that r²SCAN+rVV10 gave on a shifted 4×4 k-mesh. The periodic cell is neutral, with one guest, and the sheet free-standing, with no substrate, metal film or field. Energies are static, with no zero-point or thermal terms, and with collinear spin and no spin–orbit coupling.", "search": "The learned potential PET-MAD-S 1.6 proposed the structures: it dropped the atom on up to ten spots of each face (or of one, where they're alike) and put it at 16 random places in the sheet, all within 2.5 Å of the defect's middle, and relaxed 13 ways through, of which 2 had their minima relaxed in DFT. The minima and tops given here were then relaxed in r²SCAN+rVV10, with every atom free and the cell fixed, the tops by a climbing elastic band. The atom was also dropped into the widest channel in r²SCAN+rVV10 itself. The path is the lowest over all those hops, which may be joined through copies by symmetry. Hops that looked far lower than the highest weren't climbed. No path was tried on which the atom stays behind in place of one of the sheet's, so a lower route may exist.", "lab_check": "The barriers are unchecked, as we found no measured one for a metal's passage through a known opening. Against related measurements, mostly on supported sheets or bulk crystals, r²SCAN+rVV10 missed two of our marks. Taking a top under the free atom's energy plus 0.3 eV as passable, it gave 4 of 5 reported outcomes (3 of them inferred with DFT's help), but not the only one that was blocked, Au at bilayer silica. For K on graphene it gave a binding 46% (0.46 eV) stronger, and a height just over 7% lower, than those on graphite, against marks of 25% and 7%. It met our marks on 6 bond lengths in graphene's holes (1.2% off on average; 4 are EXAFS fits of N-doped carbon powders) and on adatoms' sites and magnetism (5 of 6 right, but not Co's site).", "known_errors": "The search can miss a lower path or minimum. A second one, with other random starts and twice the effort, moved 5 of 58 random cases' barriers by over 0.1 eV: one down by 0.4 eV (53%), and four up by 8 to 14%. Another learned potential led DFT to a barrier over 0.1 eV lower in 2 of 27 (by 4 to 5%), and to such a deeper minimum in 1 of 28 (by 7% of its binding). Cells about twice as large moved 10 barriers by 0.05 eV on average (1.5% of their mean, but 45% of the smallest), and their binding energies by up to 7%, though the cases that depend most on the k-mesh weren't among them. In 4 cases VASP, on the same structures, differed by up to 0.02 eV in the barrier (at most 8%) and up to 0.13 eV in the binding energy (29% of that one).", "definitions": "A minimum counts if the guest has pulled none of the sheet's atoms from its place and lies within 3.3 Å of the defect's axis, or else only where no other was found. A landing is the lowest such one that an atom dropped from that side relaxed into, which can lie within the sheet, or at which the proposed paths stopped at over 0.5 Å from the middle on that side, if the way from there has the same top. A barrier is the path's top over that landing, so it leaves out the energy to get away again afterwards. The binding energy is the free atom's and the empty sheet's, less that of the deepest minimum that counts, which needn't lie on the path. A height is over the sheet's middle plane, as that lies about the atom. The solid metal is bcc W.", "empty_sheet": {"cell": "C66O4", "unstrained_lattice_constant_A": 2.455, "faces_are_alike": true, "widest_straight_channel_radius_to_the_nuclei_A": 1.9, "buckling_A": 0.01, "cell_moment_muB": {"r²SCAN+rVV10": 0.0, "HSE06+rVV10": 0.0, "rev-vdW-DF2": 0.0, "RPBE": 0.0}, "work_function_of_the_upper_face_eV": 3.96, "about": "This is the lowest form that was found from starts near the plain cut. One whose atoms have hopped to other sites could be lower.", "largest_move_as_the_opening_relaxed_A": 0.1}, "free_atom_moment_muB": {"r²SCAN+rVV10": 6.0, "HSE06+rVV10": 6.0, "rev-vdW-DF2": 6.0, "RPBE": 6.0}, "outcome": "From above the atom relaxes as far as it does from below, so no barrier was found on the way in. What holds it back is the depth of its minimum. Another drop stopped further out, at a height of 2.0 Å and 2.4 eV higher in r²SCAN+rVV10, and the hop in from there wasn't climbed. In r²SCAN+rVV10 the opening holds the atom 3.2 eV more tightly than the perfect sheet does, so getting away costs more than passing. In its deepest minimum the guest has opened a bond of the sheet, and pushed one O 1.8 Å from its site. That minimum still counts, as each atom keeps at least half of its bonds.", "energies": {"barrier_from_above_eV": {"r²SCAN+rVV10": 0.0}, "binding_energy_eV": {"r²SCAN+rVV10": 3.77, "HSE06+rVV10": 3.45, "rev-vdW-DF2": 4.08, "RPBE": 3.18}, "deepest_minimum_over_the_solid_metal_eV": {"r²SCAN+rVV10": 4.59}, "deepest_minimum_over_an_adatom_on_the_perfect_sheet_eV": {"r²SCAN+rVV10": -3.18, "HSE06+rVV10": -2.9, "rev-vdW-DF2": -3.41, "RPBE": -3.12}}, "agreement": {"binding_energy": "The 4 functionals span 0.90 eV (24% of r²SCAN+rVV10's value), and agree on the sign."}, "landing_from_above": {"height_A": -0.48, "nearest_neighbours_A": {"O": [1.93, 2.17], "C": [1.98, 2.05]}, "guest_hirshfeld_moment_muB": 2.28, "guest_bader_charge_e": 1.48, "sheet_bonds_opened": ["C–O from 1.38 to 2.98 Å"], "largest_move_of_a_sheet_atom_A": 2.37, "cell_moment_muB": {"r²SCAN+rVV10": 4.0, "HSE06+rVV10": 4.0, "rev-vdW-DF2": 3.02, "RPBE": 3.2}, "work_function_of_the_upper_face_eV": 3.96}, "deepest_minimum": {"height_A": 0.24, "nearest_neighbours_A": {"O": [1.93, 1.99], "C": [2.15, 2.19, 2.24, 2.53]}, "guest_hirshfeld_moment_muB": 1.73, "guest_bader_charge_e": 1.83, "sheet_bonds_opened": ["C–O from 1.38 to 2.59 Å", "C–O from 1.38 to 2.54 Å"], "largest_move_of_a_sheet_atom_A": 1.83, "cell_moment_muB": {"r²SCAN+rVV10": 2.0, "HSE06+rVV10": 2.0, "rev-vdW-DF2": 2.0, "RPBE": 2.0}, "work_function_of_the_upper_face_eV": 4.24}, "lower_minimum_with_an_atom_of_the_sheet_out_of_its_place": {"under_the_deepest_that_counts_eV": 2.68, "height_A": -0.0, "from_the_axis_A": 1.17, "nearest_neighbours_A": {"O": [1.69, 1.93], "C": [2.09, 2.21, 2.22]}, "sheet_bonds_opened": ["C–O from 1.38 to 3.10 Å", "C–O from 1.38 to 3.01 Å", "C–O from 1.38 to 2.45 Å"]}, "structures": {"about": "Cartesian positions in Å, from r²SCAN+rVV10, of the guest and of 24 of the sheet's atoms about its way.", "cell": [[14.728, 0.0, 0.0], [-7.364, 12.755, 0.0], [0.0, 0.0, 14.0]], "empty": ["C -1.78 2.49 0.00", "O -0.58 1.81 0.00", "C -1.82 3.88 0.00", "O 0.58 -1.81 0.00", "C 1.78 -2.49 0.00", "O 1.86 0.41 0.00", "C 3.04 -0.30 0.00", "C 0.63 2.48 0.00", "C 1.84 1.78 0.00", "C -0.59 4.62 0.00", "C 0.63 3.90 0.00", "C 2.98 -1.72 0.00", "C 4.27 0.37 0.00", "C 3.06 2.49 0.00", "C -4.27 -0.37 0.00", "C -4.30 -1.79 0.00", "C -3.06 -2.49 0.00", "C -3.04 0.30 0.00", "O -1.86 -0.41 0.00", "C -4.24 2.45 0.00", "C -2.98 1.72 0.00", "C -0.63 -3.90 0.00", "C -1.84 -1.78 0.00", "C -0.63 -2.48 0.00"], "landing_from_above": ["W -0.62 1.05 -0.91", "C -1.90 2.39 -0.21", "O 0.34 2.15 -2.16", "C -1.85 3.82 -0.20", "O 0.56 -1.79 -0.03", "C 1.78 -2.48 -0.07", "O 1.96 0.44 -0.54", "C 3.08 -0.31 -0.20", "C 0.81 2.51 -0.88", "C 2.02 1.83 -0.48", "C -0.60 4.55 -0.30", "C 0.66 3.90 -0.44", "C 2.98 -1.72 -0.11", "C 4.29 0.36 0.00", "C 3.14 2.50 -0.11", "C -4.35 -0.39 0.27", "C -4.34 -1.80 0.23", "C -3.09 -2.49 0.19", "C -3.17 0.33 0.21", "O -1.92 -0.36 0.12", "C -4.33 2.45 0.19", "C -3.12 1.72 0.10", "C -0.64 -3.89 0.10", "C -1.86 -1.78 0.14", "C -0.64 -2.47 0.07"], "deepest_minimum": ["W -1.03 0.83 -0.07", "C -1.99 2.57 -0.98", "O -1.11 1.89 -1.75", "C -1.86 3.92 -0.53", "O 0.64 -1.89 0.41", "C 1.83 -2.52 0.27", "O 1.92 0.39 0.35", "C 3.08 -0.32 0.27", "C 0.60 2.36 0.14", "C 1.86 1.78 0.24", "C -0.61 4.57 -0.27", "C 0.60 3.80 -0.05", "C 3.03 -1.75 0.25", "C 4.30 0.36 0.19", "C 3.08 2.48 0.18", "C -4.23 -0.30 -0.22", "C -4.22 -1.72 0.07", "C -3.00 -2.45 0.26", "C -3.09 0.48 -0.58", "O -1.53 -0.63 1.09", "C -4.39 2.54 -0.42", "C -3.23 1.86 -0.75", "C -0.59 -3.95 0.17", "C -1.72 -1.84 0.52", "C -0.55 -2.57 0.33"]}, "run_times": ["relaxation with r²SCAN+rVV10 in our DFT code (2 atoms): 4 s on 8 vCPUs (AMD EPYC).", "starting structures, relaxed by the learned potential PET-MAD-S 1.6 (70 atoms): 58 s on 4 vCPUs (AMD EPYC).", "r²SCAN+rVV10 relaxations in our DFT code, with searches for lower electronic states, 14 runs (70 to 71 atoms): 95 to 886 s each on 16 vCPUs (AMD EPYC, Intel Xeon).", "a search for resting places and paths, by the learned potential PET-MAD-S 1.6 (71 atoms): 1,639 s on 8 vCPUs (AMD EPYC).", "single points in our DFT code, with searches for lower electronic states, by r²SCAN+rVV10, rev-vdW-DF2, RPBE, 4 runs (1 to 71 atoms): 75 to 621 s each on 16 vCPUs (AMD EPYC).", "HSE06+rVV10 single point in our DFT code, started from r²SCAN+rVV10's, with searches for lower electronic states, 4 runs (1 to 71 atoms): 14 to 38 s each on one H200.", "r²SCAN+rVV10 relaxation of the solid metal in our DFT code (1 atoms): 14 s on 8 vCPUs (AMD EPYC)."]}